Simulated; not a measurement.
{"material": "amorphous Sc₀.₆Zr₀.₄O₁.₄₆N₀.₁₆ on GaN", "family": "amorphous insulators on GaN and silicon carbide", "design": {"channel": "GaN", "host": "Sc", "guest": "Zr", "share": 0.4, "nitrogen": 0.1}, "what": "one periodic stack of amorphous Sc₀.₆Zr₀.₄O₁.₄₆N₀.₁₆ and GaN(0001), with two interfaces", "formula": "Ga120Sc26Zr17H18N128O70", "method": "Quenched from the melt with the learned potential PET-MAD, and partly relaxed in r²SCAN with the channel's inner planes held. The barriers use this stack's line-up, HSE06 edges for the channel, and dielectric-dependent PBE0 edges for the vibrating glass. The channel is two mirrored halves, whose backs are capped with hydrogen and face each other across a gap.", "check_against_measurements": {"summary": "Barriers for holes were compared with 18 photoemission values from three groups, mostly of simple oxides on GaN. A change of insulator within one group's values was 0.63 eV off, against 1.03 eV for predicting no change, but among the metal oxides alone it was hardly better than predicting no change. Barriers for electrons failed the same check (1.6 eV off, no better than no change), and oxynitrides, the interface's own dipole and the other properties are unchecked.", "properties": {"barrier for holes": {"bar": "missed, with an error in a change of 0.63 eV, where 0.5 was allowed and predicting no change gives 1.03", "least_change_taken_as_resolved": "0.65 eV"}}, "failed": {"barrier for electrons": "an error in a change of 1.63 eV, against a bar of 0.50 and 1.60 for predicting no change"}}, "known_limit": "Against 12 measured cases on GaN and SiC, ten of this method's conduction edges were within about 0.8 eV, as often high as low. MgO's was about 3 eV too low, and that of an oxide of Al and Ti 1.5 eV too high. So a change in the barrier for electrons between insulators was no better than predicting none.", "caveats": ["By our own rule, a cell is partly crystallised if its cations' strongest Bragg peak is over half a perfect crystal's. Glassy ones have 0.15 to 0.4 of it, and some lie between.", "The hybrid's gaps of these glasses can miss those of real films by about 2 eV either way. Silica's is 9.9 eV against a measured 8.9 (Afanas'ev and Stesmans, 2000), and MgO's barriers on GaN are 2.3 eV for holes and 0.1 for electrons, against a measured 1.2 and 2.8 (Supardan and colleagues, 2019)."], "quench_ps": 13.8, "partly_crystallised": false, "strongest_bragg_peak_of_the_cations": 0.284, "barriers_ev": {"electrons": 0.896, "holes": 0.708}, "r2scan_gap_at_one_k_point_ev": 2.08, "largest_force_left_ev_angstrom": 0.086, "structure_from_learned_potential": {"lattice_angstrom": [[9.567, 5.524, 0.0], [-9.567, 5.524, 0.0], [0.0, 0.0, 46.929]], "sites_fractional": [["Ga", 0.0074, 0.4992, 0.5978], ["Ga", 0.1729, 0.8361, 0.5965], ["Ga", 0.9937, 0.9865, 0.5999], ["Ga", 0.1793, 0.328, 0.5978], ["Ga", 0.3364, 0.6717, 0.5946], ["Ga", 0.3282, 0.1864, 0.5989], ["Ga", 0.5089, 0.5096, 0.5985], ["Ga", 0.6682, 0.8463, 0.6017], ["Ga", 0.5008, 0.0058, 0.5989], ["Ga", 0.6659, 0.3331, 0.5967], ["Ga", 0.842, 0.6628, 0.5977], ["Ga", 0.838, 0.1708, 0.5975], ["N", 0.1686, 0.6677, 0.583], ["N", 0.3366, 0.0141, 0.5864], ["N", 0.155, 0.1541, 0.5834], ["N", 0.3397, 0.5047, 0.5838], ["N", 0.5033, 0.8405, 0.5842], ["N", 0.5018, 0.3402, 0.5843], ["N", 0.6767, 0.6773, 0.5862], ["N", 0.8358, 0.0017, 0.5851], ["N", 0.6669, 0.1679, 0.5839], ["N", 0.8366, 0.4957, 0.5838], ["N", 0.0036, 0.8288, 0.5834], ["N", 0.0114, 0.3337, 0.585], ["Ga", 0.1662, 0.6664, 0.5419], ["Ga", 0.3343, 0.0027, 0.5434], ["Ga", 0.1645, 0.1641, 0.5423], ["Ga", 0.3341, 0.5002, 0.5422], ["Ga", 0.502, 0.8351, 0.5426], ["Ga", 0.5, 0.3341, 0.5425], ["Ga", 0.6685, 0.6692, 0.5436], ["Ga", 0.8338, 0.9997, 0.5434], ["Ga", 0.6665, 0.1665, 0.5425], ["Ga", 0.8339, 0.4997, 0.5424], ["Ga", 0.0003, 0.8332, 0.5424], ["Ga", 0.0017, 0.3331, 0.543], ["N", 0.0, 0.5, 0.5289], ["N", 0.1667, 0.8333, 0.5289], ["N", 0.0, 0.0, 0.5289], ["N", 0.1667, 0.3333, 0.5289], ["N", 0.3333, 0.6667, 0.5289], ["N", 0.3333, 0.1667, 0.5289], ["N", 0.5, 0.5, 0.5289], ["N", 0.6667, 0.8333, 0.5289], ["N", 0.5, 0.0, 0.5289], ["N", 0.6667, 0.3333, 0.5289], ["N", 0.8333, 0.6667, 0.5289], ["N", 0.8333, 0.1667, 0.5289], ["Ga", 0.0, 0.5, 0.4872], ["Ga", 0.1667, 0.8333, 0.4872], ["Ga", 0.0, 0.0, 0.4872], ["Ga", 0.1667, 0.3333, 0.4872], ["Ga", 0.3333, 0.6667, 0.4872], ["Ga", 0.3333, 0.1667, 0.4872], ["Ga", 0.5, 0.5, 0.4872], ["Ga", 0.6667, 0.8333, 0.4872], ["Ga", 0.5, 0.0, 0.4872], ["Ga", 0.6667, 0.3333, 0.4872], ["Ga", 0.8333, 0.6667, 0.4872], ["Ga", 0.8333, 0.1667, 0.4872], ["N", 0.1667, 0.6667, 0.4735], ["N", 0.3333, 1.0, 0.4735], ["N", 0.1667, 0.1667, 0.4735], ["N", 0.3333, 0.5, 0.4735], ["N", 0.5, 0.8333, 0.4735], ["N", 0.5, 0.3333, 0.4735], ["N", 0.6667, 0.6667, 0.4735], ["N", 0.8333, 1.0, 0.4735], ["N", 0.6667, 0.1667, 0.4735], ["N", 0.8333, 0.5, 0.4735], ["N", 0.0, 0.8333, 0.4735], ["N", 1.0, 0.3333, 0.4735], ["Ga", 0.1667, 0.6667, 0.4318], ["Ga", 0.3333, 1.0, 0.4318], ["Ga", 0.1667, 0.1667, 0.4318], ["Ga", 0.3333, 0.5, 0.4318], ["Ga", 0.5, 0.8333, 0.4318], ["Ga", 0.5, 0.3333, 0.4318], ["Ga", 0.6667, 0.6667, 0.4318], ["Ga", 0.8333, 1.0, 0.4318], ["Ga", 0.6667, 0.1667, 0.4318], ["Ga", 0.8333, 0.5, 0.4318], ["Ga", 0.0, 0.8333, 0.4318], ["Ga", 1.0, 0.3333, 0.4318], ["N", 0.0, 0.5, 0.4182], ["N", 0.1667, 0.8333, 0.4182], ["N", 0.0, 0.0, 0.4182], ["N", 0.1667, 0.3333, 0.4182], ["N", 0.3333, 0.6667, 0.4182], ["N", 0.3333, 0.1667, 0.4182], ["N", 0.5, 0.5, 0.4182], ["N", 0.6667, 0.8333, 0.4182], ["N", 0.5, 0.0, 0.4182], ["N", 0.6667, 0.3333, 0.4182], ["N", 0.8333, 0.6667, 0.4182], ["N", 0.8333, 0.1667, 0.4182], ["Ga", 0.0, 0.5, 0.3765], ["Ga", 0.1667, 0.8333, 0.3765], ["Ga", 0.0, 0.0, 0.3765], ["Ga", 0.1667, 0.3333, 0.3765], ["Ga", 0.3333, 0.6667, 0.3765], ["Ga", 0.3333, 0.1667, 0.3765], ["Ga", 0.5, 0.5, 0.3765], ["Ga", 0.6667, 0.8333, 0.3765], ["Ga", 0.5, 0.0, 0.3765], ["Ga", 0.6667, 0.3333, 0.3765], ["Ga", 0.8333, 0.6667, 0.3765], ["Ga", 0.8333, 0.1667, 0.3765], ["N", 0.1667, 0.6667, 0.3629], ["N", 0.3333, 1.0, 0.3629], ["N", 0.1667, 0.1667, 0.3629], ["N", 0.3333, 0.5, 0.3629], ["N", 0.5, 0.8333, 0.3629], ["N", 0.5, 0.3333, 0.3629], ["N", 0.6667, 0.6667, 0.3629], ["N", 0.8333, 1.0, 0.3629], ["N", 0.6667, 0.1667, 0.3629], ["N", 0.8333, 0.5, 0.3629], ["N", 0.0, 0.8333, 0.3629], ["N", 1.0, 0.3333, 0.3629], ["H", 0.3333, 1.0, 0.3411], ["H", 0.1667, 0.1667, 0.3411], ["H", 0.3333, 0.5, 0.3411], ["H", 0.5, 0.8333, 0.3411], ["H", 0.6667, 0.6667, 0.3411], ["H", 0.6667, 0.1667, 0.3411], ["H", 0.8333, 0.5, 0.3411], ["H", 0.0, 0.8333, 0.3411], ["H", 1.0, 0.3333, 0.3411], ["Ga", 0.9991, 0.498, 0.0028], ["Ga", 0.1661, 0.8347, 0.0026], ["Ga", 0.0014, 0.0023, 0.0007], ["Ga", 0.1675, 0.3344, 0.9996], ["Ga", 0.3288, 0.6709, 0.9961], ["Ga", 0.3406, 0.1719, 0.9973], ["Ga", 0.4986, 0.502, 0.0006], ["Ga", 0.6676, 0.8323, 0.0029], ["Ga", 0.5009, 0.0001, 0.9981], ["Ga", 0.6695, 0.3359, 0.001], ["Ga", 0.8337, 0.6659, 0.0013], ["Ga", 0.8336, 0.1649, 0.9993], ["N", 0.1665, 0.6675, 0.0142], ["N", 0.3381, 0.0051, 0.0126], ["N", 0.1726, 0.1693, 0.0124], ["N", 0.3311, 0.5051, 0.0123], ["N", 0.4969, 0.8326, 0.0124], ["N", 0.502, 0.3363, 0.0135], ["N", 0.6653, 0.6652, 0.0149], ["N", 0.8345, 0.0009, 0.0143], ["N", 0.6669, 0.1651, 0.0127], ["N", 0.8334, 0.4994, 0.0153], ["N", 0.9997, 0.8361, 0.0148], ["N", 0.9993, 0.3284, 0.0139], ["Ga", 0.1676, 0.6668, 0.0556], ["Ga", 0.335, 0.002, 0.0548], ["Ga", 0.1683, 0.1673, 0.0547], ["Ga", 0.3329, 0.5015, 0.0545], ["Ga", 0.4982, 0.8328, 0.0547], ["Ga", 0.5, 0.3335, 0.0551], ["Ga", 0.6665, 0.6659, 0.056], ["Ga", 0.8341, 0.0006, 0.0557], ["Ga", 0.6667, 0.166, 0.0549], ["Ga", 0.8331, 0.4999, 0.0561], ["Ga", 0.9997, 0.8337, 0.0559], ["Ga", 0.9999, 0.3319, 0.0554], ["N", 0.0, 0.5, 0.069], ["N", 0.1667, 0.8333, 0.069], ["N", 0.0, 0.0, 0.069], ["N", 0.1667, 0.3333, 0.069], ["N", 0.3333, 0.6667, 0.069], ["N", 0.3333, 0.1667, 0.069], ["N", 0.5, 0.5, 0.069], ["N", 0.6667, 0.8333, 0.069], ["N", 0.5, 0.0, 0.069], ["N", 0.6667, 0.3333, 0.069], ["N", 0.8333, 0.6667, 0.069], ["N", 0.8333, 0.1667, 0.069], ["Ga", 0.0, 0.5, 0.1107], ["Ga", 0.1667, 0.8333, 0.1107], ["Ga", 0.0, 0.0, 0.1107], ["Ga", 0.1667, 0.3333, 0.1107], ["Ga", 0.3333, 0.6667, 0.1107], ["Ga", 0.3333, 0.1667, 0.1107], ["Ga", 0.5, 0.5, 0.1107], ["Ga", 0.6667, 0.8333, 0.1107], ["Ga", 0.5, 0.0, 0.1107], ["Ga", 0.6667, 0.3333, 0.1107], ["Ga", 0.8333, 0.6667, 0.1107], ["Ga", 0.8333, 0.1667, 0.1107], ["N", 0.1667, 0.6667, 0.1243], ["N", 0.3333, 1.0, 0.1243], ["N", 0.1667, 0.1667, 0.1243], ["N", 0.3333, 0.5, 0.1243], ["N", 0.5, 0.8333, 0.1243], ["N", 0.5, 0.3333, 0.1243], ["N", 0.6667, 0.6667, 0.1243], ["N", 0.8333, 1.0, 0.1243], ["N", 0.6667, 0.1667, 0.1243], ["N", 0.8333, 0.5, 0.1243], ["N", 0.0, 0.8333, 0.1243], ["N", 1.0, 0.3333, 0.1243], ["Ga", 0.1667, 0.6667, 0.166], ["Ga", 0.3333, 1.0, 0.166], ["Ga", 0.1667, 0.1667, 0.166], ["Ga", 0.3333, 0.5, 0.166], ["Ga", 0.5, 0.8333, 0.166], ["Ga", 0.5, 0.3333, 0.166], ["Ga", 0.6667, 0.6667, 0.166], ["Ga", 0.8333, 1.0, 0.166], ["Ga", 0.6667, 0.1667, 0.166], ["Ga", 0.8333, 0.5, 0.166], ["Ga", 0.0, 0.8333, 0.166], ["Ga", 1.0, 0.3333, 0.166], ["N", 0.0, 0.5, 0.1797], ["N", 0.1667, 0.8333, 0.1797], ["N", 0.0, 0.0, 0.1797], ["N", 0.1667, 0.3333, 0.1797], ["N", 0.3333, 0.6667, 0.1797], ["N", 0.3333, 0.1667, 0.1797], ["N", 0.5, 0.5, 0.1797], ["N", 0.6667, 0.8333, 0.1797], ["N", 0.5, 0.0, 0.1797], ["N", 0.6667, 0.3333, 0.1797], ["N", 0.8333, 0.6667, 0.1797], ["N", 0.8333, 0.1667, 0.1797], ["Ga", 0.0, 0.5, 0.2214], ["Ga", 0.1667, 0.8333, 0.2214], ["Ga", 0.0, 0.0, 0.2214], ["Ga", 0.1667, 0.3333, 0.2214], ["Ga", 0.3333, 0.6667, 0.2214], ["Ga", 0.3333, 0.1667, 0.2214], ["Ga", 0.5, 0.5, 0.2214], ["Ga", 0.6667, 0.8333, 0.2214], ["Ga", 0.5, 0.0, 0.2214], ["Ga", 0.6667, 0.3333, 0.2214], ["Ga", 0.8333, 0.6667, 0.2214], ["Ga", 0.8333, 0.1667, 0.2214], ["N", 0.1667, 0.6667, 0.235], ["N", 0.3333, 1.0, 0.235], ["N", 0.1667, 0.1667, 0.235], ["N", 0.3333, 0.5, 0.235], ["N", 0.5, 0.8333, 0.235], ["N", 0.5, 0.3333, 0.235], ["N", 0.6667, 0.6667, 0.235], ["N", 0.8333, 1.0, 0.235], ["N", 0.6667, 0.1667, 0.235], ["N", 0.8333, 0.5, 0.235], ["N", 0.0, 0.8333, 0.235], ["N", 1.0, 0.3333, 0.235], ["H", 0.3333, 1.0, 0.2567], ["H", 0.1667, 0.1667, 0.2567], ["H", 0.3333, 0.5, 0.2567], ["H", 0.5, 0.8333, 0.2567], ["H", 0.6667, 0.6667, 0.2567], ["H", 0.6667, 0.1667, 0.2567], ["H", 0.8333, 0.5, 0.2567], ["H", 0.0, 0.8333, 0.2567], ["H", 1.0, 0.3333, 0.2567], ["O", 0.0407, 0.5987, 0.9149], ["O", 0.8547, 0.6437, 0.6378], ["Zr", 0.6928, 0.5009, 0.8827], ["O", 0.7402, 0.4171, 0.8108], ["N", 0.6783, 0.8792, 0.6428], ["Zr", 0.3676, 0.5467, 0.7225], ["Sc", 0.2263, 0.0657, 0.8833], ["O", 0.2952, 0.685, 0.9568], ["O", 0.5421, 0.5577, 0.6392], ["O", 0.1905, 0.8191, 0.6356], ["Sc", 0.1605, 0.3376, 0.8757], ["N", 0.7647, 0.0637, 0.7215], ["O", 0.2843, 0.0779, 0.7466], ["O", 0.386, 0.0528, 0.9096], ["Sc", 0.0342, 0.8077, 0.6609], ["Zr", 0.4743, 0.9871, 0.8756], ["Sc", 0.1029, 0.6058, 0.7204], ["Sc", 0.5581, 0.3842, 0.7242], ["O", 0.8256, 0.1288, 0.9592], ["O", 0.555, 0.4131, 0.8472], ["N", 0.295, 0.3154, 0.6309], ["O", 0.843, 0.9858, 0.8383], ["N", 0.3066, 0.7911, 0.8872], ["O", 0.5152, 0.374, 0.9104], ["O", 0.494, 0.9394, 0.6927], ["O", 0.6811, 0.4814, 0.6889], ["Sc", 0.8869, 0.0532, 0.7528], ["O", 0.4422, 0.2167, 0.6928], ["Zr", 0.73, 0.8635, 0.8737], ["O", 0.8361, 0.019, 0.9057], ["O", 0.5901, 0.7701, 0.9086], ["O", 0.6039, 0.2428, 0.7416], ["Zr", 0.339, 0.4951, 0.652], ["O", 0.8743, 0.794, 0.687], ["Sc", 0.9029, 0.4161, 0.832], ["O", 0.6902, 0.9198, 0.775], ["Zr", 0.249, 0.2252, 0.766], ["O", 0.6848, 0.3349, 0.9614], ["O", 0.4069, 0.4541, 0.6875], ["Zr", 0.837, 0.4444, 0.6596], ["O", 0.4935, 0.9882, 0.6392], ["Sc", 0.6753, 0.7136, 0.7645], ["O", 0.5698, 0.8786, 0.8584], ["Zr", 0.0711, 0.3916, 0.7731], ["Sc", 0.5106, 0.3607, 0.6623], ["Sc", 0.1413, 0.5037, 0.9364], ["O", 0.1554, 0.1652, 0.8524], ["O", 0.9076, 0.7788, 0.8038], ["O", 0.1644, 0.8524, 0.9637], ["O", 0.8765, 0.8581, 0.7478], ["Zr", 0.6718, 0.974, 0.9372], ["O", 0.8828, 0.564, 0.858], ["O", 0.293, 0.4947, 0.9103], ["Zr", 0.0283, 0.994, 0.8291], ["Zr", 0.408, 0.447, 0.8216], ["O", 0.2796, 0.6229, 0.6902], ["O", 0.8861, 0.1919, 0.7863], ["O", 0.6485, 0.3457, 0.6362], ["Sc", 0.3431, 0.3578, 0.935], ["O", 0.0444, 0.4946, 0.803], ["O", 0.3939, 0.3914, 0.7428], ["O", 0.097, 0.0432, 0.7892], ["O", 0.5065, 0.9965, 0.9568], ["Sc", 0.3662, 0.0291, 0.7107], ["Zr", 0.3352, 0.8117, 0.6623], ["Sc", 0.0245, 0.8501, 0.7683], ["Sc", 0.7825, 0.257, 0.7243], ["O", 0.7187, 0.6897, 0.8583], ["O", 0.7802, 0.6518, 0.9099], ["N", 0.5442, 0.7114, 0.7331], ["O", 0.0072, 0.3161, 0.9128], ["O", 0.0001, 0.4838, 0.6366], ["O", 0.1004, 0.8947, 0.8525], ["Zr", 0.5442, 0.2243, 0.9308], ["Sc", 0.7556, 0.605, 0.8214], ["O", 0.7669, 0.269, 0.6837], ["O", 0.9611, 0.4159, 0.7384], ["O", 0.419, 0.2442, 0.7968], ["O", 0.2179, 0.8667, 0.689], ["O", 0.6335, 0.0922, 0.9059], ["O", 0.7111, 0.216, 0.8503], ["Sc", 0.8335, 0.2512, 0.8886], ["O", 0.7486, 0.3707, 0.9056], ["O", 0.8094, 0.1813, 0.6353], ["O", 0.0842, 0.2237, 0.748], ["N", 0.8327, 0.6626, 0.9617], ["Sc", 0.3975, 0.6585, 0.8835], ["O", 0.2407, 0.3695, 0.7939], ["Zr", 0.0881, 0.7321, 0.881], ["O", 0.0323, 0.7157, 0.7414], ["Sc", 0.8515, 0.658, 0.7159], ["O", 0.0038, 0.0081, 0.9608], ["O", 0.4071, 0.0991, 0.8549], ["O", 0.1677, 0.3339, 0.9593], ["Sc", 0.858, 0.5086, 0.9411], ["O", 0.6998, 0.5633, 0.7451], ["Sc", 0.0123, 0.1619, 0.9348], ["Zr", 0.572, 0.9069, 0.7329], ["O", 0.1868, 0.2021, 0.9087], ["O", 0.4232, 0.9446, 0.7469], ["O", 0.6687, 0.8275, 0.9632], ["Sc", 0.0005, 0.8421, 0.9438], ["O", 0.2234, 0.5525, 0.7479], ["O", 0.5841, 0.6001, 0.802], ["O", 0.5686, 0.0906, 0.8021], ["O", 0.9727, 0.9209, 0.6372], ["Sc", 0.7276, 0.0492, 0.8087], ["Sc", 0.2914, 0.859, 0.9337], ["Sc", 0.6593, 0.6626, 0.9421], ["O", 0.3841, 0.2106, 0.9577], ["Sc", 0.464, 0.1126, 0.7694], ["O", 0.9668, 0.5968, 0.6892], ["Sc", 0.7515, 0.7501, 0.6537], ["Zr", 0.566, 0.2463, 0.8271], ["N", 0.332, 0.5044, 0.8531], ["Zr", 0.6814, 0.045, 0.6623], ["O", 0.9882, 0.4746, 0.9642], ["O", 0.4918, 0.5112, 0.9609], ["O", 0.9885, 0.3363, 0.8589], ["O", 0.3385, 0.6659, 0.6345], ["N", 0.1142, 0.8805, 0.9077]]}, "structure_after_r2scan": {"lattice_angstrom": [[9.567, 5.524, 0.0], [-9.567, 5.524, 0.0], [0.0, 0.0, 46.929]], "sites_fractional": [["Ga", 0.0019, 0.4976, 0.5981], ["Ga", 0.1683, 0.8328, 0.5969], ["Ga", 0.0002, 0.9934, 0.5989], ["Ga", 0.1746, 0.3231, 0.5965], ["Ga", 0.3336, 0.6697, 0.5949], ["Ga", 0.3232, 0.1808, 0.5986], ["Ga", 0.5057, 0.5062, 0.5971], ["Ga", 0.6688, 0.838, 0.6031], ["Ga", 0.499, 0.0005, 0.5995], ["Ga", 0.6633, 0.3313, 0.5967], ["Ga", 0.8371, 0.6637, 0.5977], ["Ga", 0.8349, 0.1659, 0.5982], ["N", 0.1654, 0.6649, 0.583], ["N", 0.3345, 0.0097, 0.5867], ["N", 0.1567, 0.1558, 0.5812], ["N", 0.336, 0.5021, 0.5837], ["N", 0.5033, 0.8365, 0.5848], ["N", 0.4983, 0.3361, 0.5839], ["N", 0.6726, 0.6731, 0.5854], ["N", 0.8342, 0.9976, 0.5855], ["N", 0.6653, 0.1653, 0.5846], ["N", 0.8331, 0.496, 0.5839], ["N", 0.0006, 0.8281, 0.5836], ["N", 0.0067, 0.3312, 0.5853], ["Ga", 0.1658, 0.6661, 0.542], ["Ga", 0.334, 0.0022, 0.5437], ["Ga", 0.1651, 0.1646, 0.5412], ["Ga", 0.3337, 0.5002, 0.5421], ["Ga", 0.5023, 0.8347, 0.5431], ["Ga", 0.4995, 0.3335, 0.5424], ["Ga", 0.6682, 0.6691, 0.5434], ["Ga", 0.8334, 0.9989, 0.5438], ["Ga", 0.6663, 0.1661, 0.5429], ["Ga", 0.8335, 0.5, 0.5426], ["Ga", 0.9999, 0.833, 0.5425], ["Ga", 0.0008, 0.3327, 0.5431], ["N", 0.0, 0.5, 0.5289], ["N", 0.1667, 0.8333, 0.5289], ["N", 0.0, 0.0, 0.5289], ["N", 0.1667, 0.3333, 0.5289], ["N", 0.3333, 0.6667, 0.5289], ["N", 0.3333, 0.1667, 0.5289], ["N", 0.5, 0.5, 0.5289], ["N", 0.6667, 0.8333, 0.5289], ["N", 0.5, 0.0, 0.5289], ["N", 0.6667, 0.3333, 0.5289], ["N", 0.8333, 0.6667, 0.5289], ["N", 0.8333, 0.1667, 0.5289], ["Ga", 0.0, 0.5, 0.4872], ["Ga", 0.1667, 0.8333, 0.4872], ["Ga", 0.0, 0.0, 0.4872], ["Ga", 0.1667, 0.3333, 0.4872], ["Ga", 0.3333, 0.6667, 0.4872], ["Ga", 0.3333, 0.1667, 0.4872], ["Ga", 0.5, 0.5, 0.4872], ["Ga", 0.6667, 0.8333, 0.4872], ["Ga", 0.5, 0.0, 0.4872], ["Ga", 0.6667, 0.3333, 0.4872], ["Ga", 0.8333, 0.6667, 0.4872], ["Ga", 0.8333, 0.1667, 0.4872], ["N", 0.1667, 0.6667, 0.4735], ["N", 0.3333, 1.0, 0.4735], ["N", 0.1667, 0.1667, 0.4735], ["N", 0.3333, 0.5, 0.4735], ["N", 0.5, 0.8333, 0.4735], ["N", 0.5, 0.3333, 0.4735], ["N", 0.6667, 0.6667, 0.4735], ["N", 0.8333, 1.0, 0.4735], ["N", 0.6667, 0.1667, 0.4735], ["N", 0.8333, 0.5, 0.4735], ["N", 0.0, 0.8333, 0.4735], ["N", 1.0, 0.3333, 0.4735], ["Ga", 0.1667, 0.6667, 0.4318], ["Ga", 0.3333, 1.0, 0.4318], ["Ga", 0.1667, 0.1667, 0.4318], ["Ga", 0.3333, 0.5, 0.4318], ["Ga", 0.5, 0.8333, 0.4318], ["Ga", 0.5, 0.3333, 0.4318], ["Ga", 0.6667, 0.6667, 0.4318], ["Ga", 0.8333, 1.0, 0.4318], ["Ga", 0.6667, 0.1667, 0.4318], ["Ga", 0.8333, 0.5, 0.4318], ["Ga", 0.0, 0.8333, 0.4318], ["Ga", 1.0, 0.3333, 0.4318], ["N", 0.0, 0.5, 0.4182], ["N", 0.1667, 0.8333, 0.4182], ["N", 0.0, 0.0, 0.4182], ["N", 0.1667, 0.3333, 0.4182], ["N", 0.3333, 0.6667, 0.4182], ["N", 0.3333, 0.1667, 0.4182], ["N", 0.5, 0.5, 0.4182], ["N", 0.6667, 0.8333, 0.4182], ["N", 0.5, 0.0, 0.4182], ["N", 0.6667, 0.3333, 0.4182], ["N", 0.8333, 0.6667, 0.4182], ["N", 0.8333, 0.1667, 0.4182], ["Ga", 0.0, 0.5, 0.3765], ["Ga", 0.1667, 0.8333, 0.3765], ["Ga", 0.0, 0.0, 0.3765], ["Ga", 0.1667, 0.3333, 0.3765], ["Ga", 0.3333, 0.6667, 0.3765], ["Ga", 0.3333, 0.1667, 0.3765], ["Ga", 0.5, 0.5, 0.3765], ["Ga", 0.6667, 0.8333, 0.3765], ["Ga", 0.5, 0.0, 0.3765], ["Ga", 0.6667, 0.3333, 0.3765], ["Ga", 0.8333, 0.6667, 0.3765], ["Ga", 0.8333, 0.1667, 0.3765], ["N", 0.1667, 0.6667, 0.3629], ["N", 0.3333, 1.0, 0.3629], ["N", 0.1667, 0.1667, 0.3629], ["N", 0.3333, 0.5, 0.3629], ["N", 0.5, 0.8333, 0.3629], ["N", 0.5, 0.3333, 0.3629], ["N", 0.6667, 0.6667, 0.3629], ["N", 0.8333, 1.0, 0.3629], ["N", 0.6667, 0.1667, 0.3629], ["N", 0.8333, 0.5, 0.3629], ["N", 0.0, 0.8333, 0.3629], ["N", 1.0, 0.3333, 0.3629], ["H", 0.3333, 1.0, 0.3411], ["H", 0.1667, 0.1667, 0.3411], ["H", 0.3333, 0.5, 0.3411], ["H", 0.5, 0.8333, 0.3411], ["H", 0.6667, 0.6667, 0.3411], ["H", 0.6667, 0.1667, 0.3411], ["H", 0.8333, 0.5, 0.3411], ["H", 0.0, 0.8333, 0.3411], ["H", 1.0, 0.3333, 0.3411], ["Ga", 0.9981, 0.4974, 0.0024], ["Ga", 0.1667, 0.835, 0.0029], ["Ga", 0.0008, 0.003, 0.001], ["Ga", 0.1667, 0.3339, 0.9994], ["Ga", 0.3281, 0.6705, 0.9961], ["Ga", 0.3397, 0.1713, 0.9973], ["Ga", 0.4978, 0.5011, 0.0002], ["Ga", 0.6668, 0.8323, 0.0028], ["Ga", 0.5002, 0.0001, 0.9982], ["Ga", 0.6684, 0.3358, 0.001], ["Ga", 0.8334, 0.6664, 0.0012], ["Ga", 0.8324, 0.1643, 0.9989], ["N", 0.1659, 0.6668, 0.0142], ["N", 0.3382, 0.0053, 0.0129], ["N", 0.1724, 0.1695, 0.0126], ["N", 0.3307, 0.5048, 0.0122], ["N", 0.4962, 0.8327, 0.0124], ["N", 0.5011, 0.3361, 0.0136], ["N", 0.6643, 0.6649, 0.0147], ["N", 0.8336, 0.0009, 0.0144], ["N", 0.6666, 0.1652, 0.0126], ["N", 0.833, 0.4995, 0.0152], ["N", 0.0002, 0.8368, 0.0148], ["N", 0.9985, 0.3278, 0.0137], ["Ga", 0.1674, 0.6665, 0.0555], ["Ga", 0.3352, 0.0022, 0.0549], ["Ga", 0.1684, 0.1674, 0.0547], ["Ga", 0.3328, 0.5014, 0.0544], ["Ga", 0.498, 0.8328, 0.0546], ["Ga", 0.4998, 0.3336, 0.0551], ["Ga", 0.6662, 0.6658, 0.0558], ["Ga", 0.8338, 0.0007, 0.0557], ["Ga", 0.6667, 0.166, 0.0548], ["Ga", 0.8331, 0.5, 0.056], ["Ga", 0.9996, 0.8338, 0.0559], ["Ga", 0.9997, 0.3317, 0.0553], ["N", 0.0, 0.5, 0.069], ["N", 0.1667, 0.8333, 0.069], ["N", 0.0, 0.0, 0.069], ["N", 0.1667, 0.3333, 0.069], ["N", 0.3333, 0.6667, 0.069], ["N", 0.3333, 0.1667, 0.069], ["N", 0.5, 0.5, 0.069], ["N", 0.6667, 0.8333, 0.069], ["N", 0.5, 0.0, 0.069], ["N", 0.6667, 0.3333, 0.069], ["N", 0.8333, 0.6667, 0.069], ["N", 0.8333, 0.1667, 0.069], ["Ga", 0.0, 0.5, 0.1107], ["Ga", 0.1667, 0.8333, 0.1107], ["Ga", 0.0, 0.0, 0.1107], ["Ga", 0.1667, 0.3333, 0.1107], ["Ga", 0.3333, 0.6667, 0.1107], ["Ga", 0.3333, 0.1667, 0.1107], ["Ga", 0.5, 0.5, 0.1107], ["Ga", 0.6667, 0.8333, 0.1107], ["Ga", 0.5, 0.0, 0.1107], ["Ga", 0.6667, 0.3333, 0.1107], ["Ga", 0.8333, 0.6667, 0.1107], ["Ga", 0.8333, 0.1667, 0.1107], ["N", 0.1667, 0.6667, 0.1243], ["N", 0.3333, 1.0, 0.1243], ["N", 0.1667, 0.1667, 0.1243], ["N", 0.3333, 0.5, 0.1243], ["N", 0.5, 0.8333, 0.1243], ["N", 0.5, 0.3333, 0.1243], ["N", 0.6667, 0.6667, 0.1243], ["N", 0.8333, 1.0, 0.1243], ["N", 0.6667, 0.1667, 0.1243], ["N", 0.8333, 0.5, 0.1243], ["N", 0.0, 0.8333, 0.1243], ["N", 1.0, 0.3333, 0.1243], ["Ga", 0.1667, 0.6667, 0.166], ["Ga", 0.3333, 1.0, 0.166], ["Ga", 0.1667, 0.1667, 0.166], ["Ga", 0.3333, 0.5, 0.166], ["Ga", 0.5, 0.8333, 0.166], ["Ga", 0.5, 0.3333, 0.166], ["Ga", 0.6667, 0.6667, 0.166], ["Ga", 0.8333, 1.0, 0.166], ["Ga", 0.6667, 0.1667, 0.166], ["Ga", 0.8333, 0.5, 0.166], ["Ga", 0.0, 0.8333, 0.166], ["Ga", 1.0, 0.3333, 0.166], ["N", 0.0, 0.5, 0.1797], ["N", 0.1667, 0.8333, 0.1797], ["N", 0.0, 0.0, 0.1797], ["N", 0.1667, 0.3333, 0.1797], ["N", 0.3333, 0.6667, 0.1797], ["N", 0.3333, 0.1667, 0.1797], ["N", 0.5, 0.5, 0.1797], ["N", 0.6667, 0.8333, 0.1797], ["N", 0.5, 0.0, 0.1797], ["N", 0.6667, 0.3333, 0.1797], ["N", 0.8333, 0.6667, 0.1797], ["N", 0.8333, 0.1667, 0.1797], ["Ga", 0.0, 0.5, 0.2214], ["Ga", 0.1667, 0.8333, 0.2214], ["Ga", 0.0, 0.0, 0.2214], ["Ga", 0.1667, 0.3333, 0.2214], ["Ga", 0.3333, 0.6667, 0.2214], ["Ga", 0.3333, 0.1667, 0.2214], ["Ga", 0.5, 0.5, 0.2214], ["Ga", 0.6667, 0.8333, 0.2214], ["Ga", 0.5, 0.0, 0.2214], ["Ga", 0.6667, 0.3333, 0.2214], ["Ga", 0.8333, 0.6667, 0.2214], ["Ga", 0.8333, 0.1667, 0.2214], ["N", 0.1667, 0.6667, 0.235], ["N", 0.3333, 1.0, 0.235], ["N", 0.1667, 0.1667, 0.235], ["N", 0.3333, 0.5, 0.235], ["N", 0.5, 0.8333, 0.235], ["N", 0.5, 0.3333, 0.235], ["N", 0.6667, 0.6667, 0.235], ["N", 0.8333, 1.0, 0.235], ["N", 0.6667, 0.1667, 0.235], ["N", 0.8333, 0.5, 0.235], ["N", 0.0, 0.8333, 0.235], ["N", 1.0, 0.3333, 0.235], ["H", 0.3333, 1.0, 0.2567], ["H", 0.1667, 0.1667, 0.2567], ["H", 0.3333, 0.5, 0.2567], ["H", 0.5, 0.8333, 0.2567], ["H", 0.6667, 0.6667, 0.2567], ["H", 0.6667, 0.1667, 0.2567], ["H", 0.8333, 0.5, 0.2567], ["H", 0.0, 0.8333, 0.2567], ["H", 1.0, 0.3333, 0.2567], ["O", 0.0359, 0.5955, 0.9152], ["O", 0.8488, 0.6614, 0.6378], ["Zr", 0.684, 0.4827, 0.8828], ["O", 0.7393, 0.4181, 0.811], ["N", 0.6751, 0.8496, 0.6445], ["Zr", 0.3579, 0.5331, 0.7215], ["Sc", 0.2215, 0.0627, 0.884], ["O", 0.2951, 0.684, 0.9568], ["O", 0.5218, 0.5385, 0.6377], ["O", 0.1773, 0.8038, 0.6355], ["Sc", 0.1563, 0.3344, 0.8757], ["N", 0.7604, 0.0484, 0.7167], ["O", 0.29, 0.071, 0.7465], ["O", 0.3787, 0.0471, 0.9093], ["Sc", 0.0381, 0.8394, 0.6592], ["Zr", 0.4654, 0.9822, 0.8755], ["Sc", 0.0959, 0.5886, 0.7221], ["Sc", 0.5634, 0.3837, 0.7218], ["O", 0.8207, 0.1261, 0.959], ["O", 0.5498, 0.4096, 0.8466], ["N", 0.2846, 0.3005, 0.6297], ["O", 0.8357, 0.9771, 0.8363], ["N", 0.3003, 0.7848, 0.8876], ["O", 0.5031, 0.3558, 0.9092], ["O", 0.4852, 0.9257, 0.6921], ["O", 0.66, 0.4923, 0.6838], ["Sc", 0.887, 0.0391, 0.7483], ["O", 0.4429, 0.2139, 0.6921], ["Zr", 0.7254, 0.863, 0.8727], ["O", 0.8314, 0.0241, 0.9047], ["O", 0.5922, 0.7701, 0.9088], ["O", 0.6057, 0.2393, 0.74], ["Zr", 0.3175, 0.4756, 0.6501], ["O", 0.8748, 0.7956, 0.6866], ["Sc", 0.8971, 0.4124, 0.8334], ["O", 0.6861, 0.9036, 0.7709], ["Zr", 0.2555, 0.2178, 0.7654], ["O", 0.6789, 0.3353, 0.9616], ["O", 0.3817, 0.4371, 0.6857], ["Zr", 0.825, 0.4491, 0.6612], ["O", 0.4886, 0.9693, 0.6391], ["Sc", 0.67, 0.6999, 0.7627], ["O", 0.5622, 0.874, 0.8585], ["Zr", 0.0665, 0.371, 0.7731], ["Sc", 0.4885, 0.3429, 0.6597], ["Sc", 0.1367, 0.5004, 0.9361], ["O", 0.1514, 0.1631, 0.8528], ["O", 0.9107, 0.7754, 0.8052], ["O", 0.1676, 0.8537, 0.9642], ["O", 0.8835, 0.8467, 0.7479], ["Zr", 0.6679, 0.9695, 0.9367], ["O", 0.881, 0.5627, 0.8587], ["O", 0.2904, 0.4903, 0.91], ["Zr", 0.0283, 0.9921, 0.8292], ["Zr", 0.4062, 0.4457, 0.8216], ["O", 0.2626, 0.6172, 0.692], ["O", 0.8833, 0.168, 0.7825], ["O", 0.6404, 0.3419, 0.6357], ["Sc", 0.3404, 0.3523, 0.9345], ["O", 0.0328, 0.469, 0.803], ["O", 0.3982, 0.3848, 0.7414], ["O", 0.1093, 0.0376, 0.7903], ["O", 0.5039, 0.9965, 0.9567], ["Sc", 0.3681, 0.0254, 0.7102], ["Zr", 0.3206, 0.8009, 0.6624], ["Sc", 0.0332, 0.8455, 0.7708], ["Sc", 0.7798, 0.2462, 0.7227], ["O", 0.7124, 0.6854, 0.8597], ["O", 0.7655, 0.6258, 0.9111], ["N", 0.5423, 0.6968, 0.7296], ["O", 0.0056, 0.3161, 0.913], ["O", 0.9773, 0.4754, 0.6364], ["O", 0.0973, 0.893, 0.8533], ["Zr", 0.5404, 0.2151, 0.9312], ["Sc", 0.7537, 0.6045, 0.8227], ["O", 0.758, 0.2738, 0.6834], ["O", 0.959, 0.3954, 0.7386], ["O", 0.4233, 0.237, 0.7953], ["O", 0.2155, 0.8766, 0.6876], ["O", 0.6243, 0.0844, 0.906], ["O", 0.7078, 0.2314, 0.853], ["Sc", 0.8283, 0.2415, 0.8894], ["O", 0.7438, 0.3605, 0.9069], ["O", 0.8056, 0.1542, 0.6364], ["O", 0.0866, 0.2059, 0.7467], ["N", 0.8327, 0.6661, 0.9617], ["Sc", 0.3953, 0.6552, 0.8836], ["O", 0.2397, 0.3572, 0.7937], ["Zr", 0.081, 0.7278, 0.8816], ["O", 0.0462, 0.7165, 0.7434], ["Sc", 0.8737, 0.6794, 0.7184], ["O", 0.0016, 0.009, 0.9613], ["O", 0.4022, 0.0931, 0.8537], ["O", 0.1653, 0.3322, 0.9593], ["Sc", 0.8517, 0.5067, 0.9408], ["O", 0.7075, 0.5598, 0.7427], ["Sc", 0.0097, 0.1611, 0.9348], ["Zr", 0.5682, 0.8928, 0.7305], ["O", 0.1802, 0.1974, 0.909], ["O", 0.4307, 0.9398, 0.7467], ["O", 0.6648, 0.8256, 0.9633], ["Sc", 0.0047, 0.8447, 0.9451], ["O", 0.2201, 0.5366, 0.7489], ["O", 0.5837, 0.5972, 0.8011], ["O", 0.5811, 0.0929, 0.8019], ["O", 0.0419, 0.98, 0.6357], ["Sc", 0.7249, 0.0293, 0.8047], ["Sc", 0.2905, 0.8539, 0.934], ["Sc", 0.6566, 0.6609, 0.942], ["O", 0.379, 0.2048, 0.9579], ["Sc", 0.4725, 0.1087, 0.7686], ["O", 0.9503, 0.5786, 0.6936], ["Sc", 0.7089, 0.6927, 0.6608], ["Zr", 0.5648, 0.244, 0.8266], ["N", 0.3287, 0.5031, 0.8527], ["Zr", 0.6784, 0.018, 0.6627], ["O", 0.9845, 0.4726, 0.9641], ["O", 0.4908, 0.5072, 0.9605], ["O", 0.9808, 0.3249, 0.8592], ["O", 0.3231, 0.6521, 0.6346], ["N", 0.107, 0.8771, 0.908]]}, "definitions": "The barrier for holes is the channel's valence edge less the insulator's, and that for electrons is the insulator's conduction edge less the channel's. By our own rule, the glass's valence edge passes over one filled level for every 20 anions, which in oxides usually puts it 0.2 to 0.7 eV under the highest, and with nitrogen can put it further. Its conduction edge passes over up to as many empty levels that are spread over fewer than ten atoms.", "run_times": ["r²SCAN and HSE06 on the channel's crystal (4 atoms): 11 s on 16 vCPUs (Intel Xeon).", "melt, quench and vibrations of the glass with PET-MAD, 6 runs (105 atoms): 2,000 to 2,181 s each on 4 vCPUs (AMD EPYC).", "r²SCAN relaxation of the glass in the DFT code, 6 runs (105 atoms): 146 to 685 s each on 16 vCPUs (AMD EPYC, Intel Xeon).", "levels of the glass in the DFT code, once with HSE06 and twice with dielectric-dependent PBE0, 6 runs (105 atoms): 254 to 1,085 s each on 16 vCPUs (AMD EPYC, Intel Xeon).", "melt and quench of the insulator on the channel with PET-MAD, 10 runs (289 atoms): 941 to 1,762 s each on 16 vCPUs (AMD EPYC, Intel Xeon).", "r²SCAN relaxation of the stack in the DFT code, 10 runs (379 atoms): 388 to 1,444 s each on 16 vCPUs (AMD EPYC, Intel Xeon)."]}